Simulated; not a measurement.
{"formula": "SrZnGe", "space_group": "P6_3/mmc", "property": "Bader charges", "method": {"name": "r²SCAN, with Bader's analysis of the density", "program": "our DFT code", "known_error": "In our tests on over 100 crystals, our DFT code's and VASP's mean charges of an element differed by 0.01 e in the median, and by about 0.3 e at most, in perchlorates, where our DFT code's match a calculation with all the electrons."}, "notes": ["A Bader charge is not an oxidation state: in a salt it's usually smaller, and in an alloy it also counts how the atoms share the space.", "Our own script averages the atoms' charges, and gives any maximum of the density on a bond between two like atoms of a non-metal or metalloid to those atoms.", "Electrons between the atoms, as in an electride, count as an atom's unless the density has a maximum there."], "caution": "The crystal's structure or ground state is in some doubt; see the notes after the results.", "structure": {"cell": {"a": 4.339, "c": 8.992}, "sites": [["Sr", "2a", 0, 0, 0], ["Zn", "2c", "1/3", "2/3", 0.25], ["Ge", "2d", "1/3", "2/3", 0.75]], "relaxed_in": "r²SCAN", "starting_structure": "a calculated one from the Open Quantum Materials Database"}, "values": {"mean_charges_e": {"Sr": 1.4, "Zn": -0.13, "Ge": -1.27}, "mean_basin_volumes_Å3": {"Sr": 20.0, "Zn": 20.9, "Ge": 32.4}}, "ground_state": {"method": "r²SCAN", "program": "our DFT code", "energy_above_hull_meV_per_atom": 0, "magnetic_order": "none"}, "notes_on_the_results": {"notes": ["The remaining notes are on the crystal's structure and ground state.", "Learned potentials relaxed some other structures of this formula and put them higher, and DFT didn't calculate them, so one may still be lower."]}, "run_times": {"this_property": ["Our DFT code, r²SCAN single point with Bader charges (6 atoms, 864 k-points): 14 s on 4 vCPUs (AMD EPYC)."]}}